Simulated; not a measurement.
{"formula": "Rb2NaLaCl6", "space_group": "P2_1/c", "property": "spin–orbit splittings at the band edges", "method": {"name": "r²SCAN with spin–orbit coupling", "program": "dft", "known_error": "In our tests on 11 semiconductors with no atom heavier than tellurium, r²SCAN's split-off energies were typically 5% under the measured ones (in Carrier and Wei, arXiv:cond-mat/0403409), while its gaps are usually too narrow, and its spin splittings have had only one test against measurement (Sakano et al., arXiv:1205.3005)."}, "notes": ["The bands, and so the gap, were made self-consistent with spin–orbit coupling, with no atom moved.", "The crystal has an inversion, which with time reversal keeps every level twofold, so no band's spins are split.", "Coordinates of k are in the reciprocal axes of the conventional cell.", "The remaining notes are on the crystal's structure and ground state.", "The gap of a halide in r²SCAN+rVV10 is typically 25 to 35% too narrow, by our tests."], "values": {"r²SCAN_gap_without_the_coupling_eV": 5.4, "r²SCAN_gap_with_the_coupling_eV": 5.34, "valence_top_at": "near k = (0.42, 0.33, −0.33)", "conduction_bottom_at": "Γ", "valence_spin_splitting_meV": 0, "valence_spin_splitting_coefficient_α_eV_Å": 0, "conduction_spin_splitting_meV": 0, "conduction_spin_splitting_coefficient_α_eV_Å": 0}, "structure": {"cell": {"a": 7.394, "b": 7.763, "c": 12.912, "beta": 124.16}, "sites": [["Rb", "4e", 0.2277, 0.0668, 0.7492], ["Na", "2a", 0, 0, 0], ["La", "2d", 0.5, 0, 0.5], ["Cl", "4e", 0.1502, 0.1994, 0.4552], ["Cl", "4e", 0.2596, 0.701, 0.456], ["Cl", "4e", 0.335, 0.0202, 0.2475]], "relaxed_in": "r²SCAN+rVV10", "starting_structure": "a calculated one from the Alexandria database"}, "ground_state": {"method": "r²SCAN+rVV10", "program": "dft", "energy_above_hull_meV_per_atom": 43, "magnetic_order": "none"}, "notes_on_the_results": {"notes": ["Without the coupling, neither edge is a threefold level that lies clear of the other bands, so no split-off energy is given."]}, "run_times": {"this_property": ["r²SCAN single point (20 atoms, 18 k-points): 13 s on 4 vCPUs (Intel Xeon).", "r²SCAN single point (20 atoms, 72 k-points): 14 s on 16 vCPUs (Intel Xeon).", "r²SCAN single point with band energies, 2 runs (20 atoms, 18 k-points): 18 s (bands at 21 k-points) and 22 s (bands at 54 k-points) on 16 vCPUs (Intel Xeon).", "r²SCAN+SOC single point with band energies (20 atoms, 18 k-points, with a search for the band edges over many further k-points): 45 s on 16 vCPUs (Intel Xeon).", "Together these used 27 vCPU-minutes."]}}